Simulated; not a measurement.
{"formula": "Hf2Ni2Ir", "space_group": "P4/mbm", "property": "Mössbauer parameters", "of": {"nucleus": "193Ir"}, "method": {"name": "r²SCAN", "program": "dft", "known_error": "These runs use's own PAW data, which differ from the ground state's."}, "notes": ["Spin–orbit coupling is left out, which can move the gradients at and beside Hf and Ir. In our tests it moved some heavy elements' by next to nothing, and Bi's in Bi₂Se₃ by over half."], "structure": {"cell": {"a": 6.856, "c": 3.217}, "sites": [["Hf", "4g", 0.1824, 0.6824, 0], ["Ni", "4h", 0.3797, 0.8797, 0.5], ["Ir", "2b", 0, 0, 0.5]], "relaxed_in": "r²SCAN", "starting_structure": "a calculated one from the Alexandria database"}, "values": {"sites": {"Ir": {"isomer_shift_mm_per_s": 0.47, "quadrupole_splitting_mm_per_s": 3.05, "Vzz_1e21_V_per_m2": 19.8, "asymmetry": 0, "Vzz_axis": "along c"}}}, "ground_state": {"method": "r²SCAN", "program": "dft", "energy_above_hull_meV_per_atom": 87, "magnetic_order": "none"}, "notes_on_the_results": {"notes": ["The parameters are for atoms at rest. Velocities are for the γ ray of 73 keV. The splitting has the sign of eQVzz, for the ground level's tabulated quadrupole moment Q of +751 mb (Stone, IAEA, INDC(NDS)-0833, 2021).", "By Löwdin's projections in the DFT code, Ir's d orbitals hold 8.03 electrons, and dxy + dx²−y² − (dxz + dyz)/2 − dz² is +0.02, with z along the axis of Vzz. These counts move charge from anions to cations, so they compare only between sites with like neighbours, and to about 0.03 electron. A positive imbalance makes Vzz more positive, but uneven p orbitals, which aren't counted, often outweigh it.", "The isomer shift is against Ir metal, from the density at the nucleus by a straight line that is fitted to the measured shifts of 7 sites. So few sites make the known error itself unsure, and five of them are complex ions, which we calculated in salts of our own choice."]}, "run_times": {"this_property": ["r²SCAN single point with electric field gradients (10 atoms, 2,600 k-points): 69 s on 4 vCPUs (Intel Xeon).", "r²SCAN single point with electric field gradients on a coarser k-mesh as a check (10 atoms, 1,274 k-points): 21 s on 4 vCPUs (AMD EPYC).", "r²SCAN single point (10 atoms, 550 k-points): 59 s on 4 vCPUs (Intel Xeon).", "Together these used 9.9 vCPU-minutes."]}}